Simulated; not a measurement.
{"formula": "MoOF", "space_group": "C2/m", "property": "electric field gradients and quadrupole couplings", "method": {"name": "r²SCAN+U+rVV10 (U = 2.7 eV on Mo)", "program": "our DFT code", "known_error": "In our tests on 74 crystals, none a known magnet or with a U, 83 quadrupole couplings lay typically 10% from the measured ones, but small ones can be far off, and in four salts with nearly degenerate d orbitals Fe's Mössbauer splittings were mostly 1.6 to 3 times too large."}, "notes": ["The gradients are for atoms at rest. Vzz is the tensor's principal value of largest size. A coupling is the size of eQVzz/h, for the isotope's tabulated quadrupole moment Q (Stone, IAEA, INDC(NDS)-0833, 2021).", "The gradients are those of the magnetic state, whose order, uneven filling of the orbitals or slight distortion can give a site a gradient or an asymmetry that the structure's symmetry forbids. Where it makes a site's atoms differ, the largest is given. An NQR line leaves out the hyperfine field of that order, which would split it.", "The remaining notes are on the crystal's structure and ground state.", "In r²SCAN+U, our DFT code puts Mo₂O₃, of which our lists have no measured sample, 0.2 eV per Mo below a mixture of Mo and MoO₂, with the metal at its fitted energy. VASP, whose U acts on other orbitals, puts it 0.1 eV above. So the energy of a reaction in which trivalent Mo changes its valence is unsure by a few tenths of an eV per Mo, which can bear on the energy above the hull.", "r²SCAN+U+rVV10 can choose the wrong magnetic order, or give one to a crystal that really has none."], "caution": "The crystal's structure or ground state is in some doubt; see the notes after the results.", "structure": {"cell": {"a": 9.784, "b": 3.331, "c": 5.854, "beta": 127.28}, "sites": [["Mo", "4i", 0.24, 0, 0.2589], ["O", "4i", 0.365, 0, 0.6938], ["F", "4i", 0.1368, 0, 0.7994]], "relaxed_in": "r²SCAN+U+rVV10 (U = 2.7 eV on Mo)", "starting_structure": "a calculated one from the Alexandria database"}, "values": {"sites": {"Mo": {"Vzz_1e21_V_per_m2": 5.73, "asymmetry": 0.02, "isotope": "95Mo", "quadrupole_coupling_size_MHz": 3.05, "highest_NQR_line_MHz": 0.915}, "O": {"Vzz_1e21_V_per_m2": -4.73, "asymmetry": 0.24, "Vzz_axis": "at 68° to its shortest bond (to Mo)", "isotope": "17O", "quadrupole_coupling_size_MHz": 2.93, "highest_NQR_line_MHz": 0.868}, "F": {"Vzz_1e21_V_per_m2": -5.15, "asymmetry": 0.38}}}, "ground_state": {"method": "r²SCAN+U+rVV10", "program": "our DFT code", "energy_above_hull_meV_per_atom": 194, "magnetic_order": "antiferromagnetic"}, "notes_on_the_results": {"notes": ["By Löwdin's projections, O's p orbital along the axis of Vzz holds 1.74 electrons, and the two across it 1.61 each on average. These counts move charge from anions to cations, so they compare only between sites with like neighbours, and to about 0.03 electron. In our tests an imbalance of under 0.2 electron followed the gradient poorly.", "The remaining notes are on the crystal's structure and ground state.", "Another structure of this formula, one built by analogy with a form of CrOF, in space group P2_1/c, lies 122 meV per atom below the crystal.", "A U works against bonds between atoms of Mo or W, and favours moments in their place. In this crystal, atoms of Mo or W have moments, and their polyhedra share edges or faces. Not all such neighbours really bond. But if these do, their moments, their couplings and the gap may be false, and a form with shorter bonds may be more stable. An oxide may also seem much more stable than it is: of 36 with such moments, the U lowered the energy above the hull in 28, and by over 100 meV per atom in 11.", "The gap in r²SCAN+U+rVV10 may be too narrow, but a U on Mo or W can also open a gap in a crystal that is really a metal."]}, "run_times": {"this_property": ["Our DFT code, r²SCAN+U+rVV10 single point with electric field gradients (12 atoms, 270 k-points, spin-polarised): 14 s on 16 vCPUs (Intel Xeon).", "Our DFT code, r²SCAN+U+rVV10 single point (12 atoms, 270 k-points, spin-polarised): 20 s on 16 vCPUs (AMD EPYC).", "Together these used 9.1 vCPU-minutes."]}}